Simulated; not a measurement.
{"subject": "Segregation of Al in place of Cu to the Σ5 (310)[001] symmetric tilt boundary of CuAl2 (θ phase)", "series": ["Guests in place of Cu at the Σ5 (310)[001] symmetric tilt boundary of CuAl2 (θ phase), in which the guest changes", "Al in place of Cu at the grain boundaries of CuAl2 (θ phase), in which the boundary changes"], "method": "Plane-wave PAW r²SCAN, at a cutoff of 450 eV, with no spin–orbit coupling, zero-point energy or entropy. The periodic cell has 168 sites and one guest for every 0.91 nm² of the boundary, 9.6 Å from its images. Its size is fixed, and its second boundary, whose atoms are held, is 13.4 Å away. The learned potential PET-MAD proposed forms at the boundary from 24 starts. r²SCAN relaxed 3 of those forms, mostly the likeliest to be lowest. The perfect crystal, in a cell of 96 sites, was searched likewise. A guest beside a vacancy wasn't tried, and a large one may lie lower there. Relaxations ran to 0.015 eV/Å, looser than the program's default, on 4 k-points with a Gaussian smearing of 0.25 eV. Each energy is a single point on 23 k-points, at a smearing of 0.15 eV, with a search for lower electronic states, extrapolated to no smearing. In those the program solves a few k-points and interpolates to the rest, which isn't its default, and the search's trials take a coarser mesh. The other cells' meshes are about as dense. The other methods are such single points on r²SCAN's lowest structures, scaled to their own volume of CuAl2: PBEsol (360 eV, lengths × 1.0011) and RPBE (360 eV, lengths × 1.0199). Neighbours are an element's atoms up to 1.25 times as far as its nearest. A segregation energy is a form's energy less that of the guest's lowest form in the perfect crystal, so a negative one means that the boundary binds it. Whether the guest would dissolve or precipitate isn't tested.", "known_errors": "In our tests on 6 cases in conducting compounds, twice the area moved the lowest segregation energy by 0.03 eV on average (3% of the mean size, and at most 0.05 eV), and the change in the work of separation by 0.02 eV on average (2% of the mean size, and at most 0.03 eV). Harder searches on other potentials found a form over 0.05 eV lower, in the bulk or at the boundary, in 1 of 20 random cases, and on the faces in 1 of 20. The wider cells were of NiAl, RuAl and TiN, the searches were in those, ZrN and TaN, and neither had a silicide or an antisite.", "lab_check": "Too few measurements could be compared to pass or fail our segregation energies in conducting compounds. Against the only one, a loosely measured free energy in NiAl, r²SCAN bound the guest too strongly, by 438% of the measured size.", "clean_boundary": {"method": "r²SCAN", "crystal": "θ phase", "sigma": 5, "disorientation_deg": 36.87, "energy_J_m2": 0.273, "excess_volume_A": 0.07, "work_of_separation_J_m2": 2.49, "roomiest_hole_radius_A": 1.96, "roomiest_hole_radius_in_the_bulk_A": 1.85, "repeat_in_coincidence_cells": 1, "found_by": "A search of 829 trials on interatomic potentials, ranked by the learned PET-MAD, varied the grains' slide, the boundary's number of atoms and its repeat, at the crystal's composition. r²SCAN relaxed the lowest candidates, and this is the lowest of those that ended soundly, or the simplest that ties with it."}, "in_the_perfect_crystal": [{"form": "in place of Cu", "r²SCAN": {"site_without_the_guest": {"neighbours": "2 Cu at a mean 2.40 Å and 8 Al at a mean 2.56 Å", "Voronoi_volume_A3": 12.1}, "guest_to_neighbours_A": {"Cu": [2.37, 2.37], "Al": [2.66, 2.66, 2.66, 2.66, 2.66, 2.67, 2.67, 2.67]}, "guest_Voronoi_volume_A3": 13.3, "largest_move_of_the_host_A": 0.11, "guest_Bader_charge_e": 0.18}}], "at_the_boundary": [{"form": "in place of Cu, 2.0 Å from the plane", "such_places_per_nm2": 8.78, "r²SCAN": {"site_without_the_guest": {"neighbours": "2 Cu at a mean 2.40 Å and 8 Al at a mean 2.57 Å", "Voronoi_volume_A3": 12.3}, "guest_to_neighbours_A": {"Cu": [2.32, 2.43], "Al": [2.55, 2.67, 2.67, 2.68, 2.68, 2.71, 2.75, 2.97]}, "guest_Voronoi_volume_A3": 14.0, "largest_move_of_the_host_A": 0.36, "guest_Bader_charge_e": 0.65, "segregation_energy_eV": -0.03}}, {"form": "in place of Cu, on the plane", "such_places_per_nm2": 4.39, "r²SCAN": {"site_without_the_guest": {"neighbours": "2 Cu at a mean 2.40 Å and 8 Al at a mean 2.57 Å", "Voronoi_volume_A3": 12.3}, "guest_to_neighbours_A": {"Cu": [2.37, 2.37], "Al": [2.66, 2.67, 2.69, 2.69, 2.7, 2.7, 2.73, 2.73]}, "guest_Voronoi_volume_A3": 13.8, "largest_move_of_the_host_A": 0.23, "guest_Bader_charge_e": 0.38, "segregation_energy_eV": 0.0}}], "lowest_form": {"segregation_energy_eV": {"r²SCAN": -0.03, "PBEsol": -0.01, "RPBE": -0.01}, "agreement": "In r²SCAN, PBEsol and RPBE the value is within 0.05 eV of zero."}, "cohesion": {"method": "The cell is parted at a cut whose work is within 3% of the least that was found for the clean boundary, by 13 Å of vacuum, with a dipole correction, and relaxed. The change in the work of separation is the guest's energy on the faces less that in its lowest form at the boundary (Rice and Wang's measure), so a positive one strengthens it and a negative one embrittles it. This is ideal brittle parting, with no plasticity, and it matters only as far as the guest gathers there. r²SCAN relaxed 3 of the potential's forms on the faces.", "lab_check": "Too few measurements could be compared to pass or fail our changes to cohesion in conducting compounds. r²SCAN had the right sign for 0 of 2 guests that mechanical tests find to strengthen NiAl's boundaries, or for 2 of 2 with the guest left where the cut finds it. No other compound was checked.", "with_the_guest_in_its_lowest_form_on_or_just_under_either_face": {"form": "in place of Cu, 0.2 Å beyond the outermost plane of a face that ends in Al and Cu", "r²SCAN": {"site_without_the_guest": {"neighbours": "2 Cu at a mean 2.40 Å and 5 Al at a mean 2.50 Å"}, "guest_off_that_site_A": 0.48, "guest_to_neighbours_A": {"Cu": [2.39, 2.44], "Al": [2.67, 2.69, 2.79, 2.82, 2.94]}, "largest_move_of_the_host_A": 0.25, "guest_Bader_charge_e": 0.95, "change_in_work_function_eV": -0.11, "segregation_energy_eV": -1.03}, "change_in_work_of_separation_eV_per_guest": {"r²SCAN": -1.0, "PBEsol": -0.96, "RPBE": -0.73}, "at_this_coverage": {"r²SCAN": {"J_m2": -0.18, "percent_of_the_clean_work": -7.1}}, "agreement": "The methods agree on the sign. In r²SCAN, PBEsol and RPBE it lowers the work of separation of the boundary. They span 0.27 eV, or 27% of the largest."}, "with_the_guest_left_where_that_cut_finds_it": "the same form"}, "structure": {"about": "The lowest form at the boundary, relaxed in r²SCAN, in Å, from the guest outwards. The boundary is normal to z.", "cell": [[9.599, 0.0, 0.0], [-2.4, 9.489, 0.0], [0.0, 0.0, 26.702]], "atoms": "Al 0.00 0.00 0.00; Cu -2.31 0.02 -0.15; Cu 2.43 -0.02 -0.05; Al 1.37 -0.85 1.98; Al -1.16 -1.62 -1.77; Al 1.30 -2.31 -0.38; Al -1.19 1.69 -1.70; Al 1.38 2.28 0.24; Al 1.28 0.23 -2.38; Al -1.15 1.41 2.06; Al -1.18 -1.69 2.14; Cu 0.07 -0.03 3.88; Al -3.47 -0.31 1.90; Cu 0.09 3.66 1.92; Al -1.12 4.00 -0.32; Al -3.53 2.20 0.26; Al -3.54 -2.21 -0.34; Al -1.12 -4.04 0.42; Al -3.56 0.23 -2.34; Al 1.26 3.43 -2.21; Al -1.14 -0.34 -4.11; Cu 0.06 -3.86 -1.88; Al 3.65 1.60 -1.62; Al 1.30 -3.60 1.96; Cu 0.06 1.90 -3.86; Al 1.28 -2.23 -3.48; Al 3.66 -1.57 -1.71; Al 3.66 1.32 1.92; Al 1.30 2.16 3.58; Cu -2.29 -0.02 3.94; Cu 2.51 -0.02 3.91; Al 3.88 -1.69 1.94; Cu -2.32 3.69 1.92; Cu -4.78 -0.02 -0.08; Cu 2.50 3.67 1.94; Cu -2.34 -3.85 -1.87; Cu -2.35 1.90 -3.88; Cu 2.46 1.90 -3.85; Cu 2.48 -3.85 -1.90; Al 1.28 -2.25 4.28; Al -3.49 -3.59 1.92; Al -3.55 3.41 -2.19; Al -3.53 -2.21 -3.48; Al 3.69 3.99 -0.33; Al -3.54 2.18 3.58; Al 3.67 -0.36 -4.10; Al -1.12 -4.13 3.48; Al 3.70 -4.09 0.40; Al -1.14 4.13 -3.57; Al -1.13 -3.56 -4.15; Al 1.27 0.31 -5.45; Al -1.11 1.59 5.45; Al -1.12 -1.60 5.54; Al -1.11 3.97 4.18; Al -3.52 -2.23 4.18; Cu 0.08 -1.94 -5.71; Cu -4.75 -0.03 3.91; Al 1.29 0.21 6.14; Cu -4.72 3.66 1.92; Cu -4.75 1.90 -3.84; Cu -2.32 -1.93 -5.72; Cu 4.87 -3.83 -1.88; Al -3.54 0.31 -5.45; Al 3.71 -4.10 3.46; Cu 2.48 -1.93 -5.71; Al -1.13 2.18 -6.09; Al 3.66 4.14 -3.56; Al 1.28 3.53 -5.41; Al 3.68 -3.56 -4.15; Al 3.69 1.59 5.45; Al 3.68 3.98 4.18; Al 3.69 -1.59 5.55; Cu 0.08 -3.87 5.74; Al 1.29 3.41 6.01; Al -3.52 0.22 6.15; Cu -2.32 -3.85 5.72; Al -1.11 -0.27 -7.23; Cu 2.49 -3.86 5.72; Al -3.53 3.53 -5.41; Al 1.28 -4.17 -5.99; Al 3.67 2.17 -6.08; Al 1.29 -2.23 7.31; Al -3.51 3.40 6.02; Cu 4.88 -1.93 -5.71; Cu 0.09 1.88 7.65; Al -1.11 -0.37 7.92; Al 1.29 1.54 -7.83; Al -3.52 -4.17 -5.98; Al 3.69 -0.27 -7.23; Al 1.29 -1.65 -7.92; Al -1.11 -3.45 -7.37; Cu -2.31 1.88 7.66; Cu 2.49 1.88 7.66; Al -3.51 -2.22 7.30; Cu 4.88 -3.85 5.72; Al -1.11 4.11 7.40; Cu 0.09 3.80 -7.66; Al -3.51 1.54 -7.83; Al 3.69 -0.36 7.93; Al -1.11 -3.58 7.98; Al -3.51 -1.65 -7.93; Cu -2.32 3.81 -7.66; Cu 2.48 3.80 -7.66; Al 3.69 -3.45 -7.37; Cu -4.71 1.88 7.66; Al 3.68 4.11 7.39; Al 1.29 0.30 9.27; Cu 0.13 -0.02 -9.46; Al -1.11 2.18 -9.17; Al 3.69 -3.58 7.98; Cu 0.10 -1.94 9.53; Cu -2.33 -0.02 -9.46; Cu -4.71 3.80 -7.66; Cu 2.47 -0.02 -9.46; Al -3.51 0.30 9.27; Al 1.29 3.51 9.22; Cu -2.30 -1.94 9.54; Cu 2.50 -1.94 9.54; Al -1.10 -2.21 -9.80; Al 3.69 2.18 -9.17; Al 1.30 -4.03 -9.20; Al -1.11 2.16 9.89; Al -3.50 3.51 9.22; Cu -4.68 -0.02 -9.46; Al -3.50 -4.03 -9.20; Al 3.70 -2.21 -9.80; Al 1.30 -4.18 9.80; Al 3.69 2.16 9.89; Al 1.30 4.04 -9.93; Cu 4.90 -1.94 9.54; Al -1.10 -0.27 11.05; Al -3.50 -4.18 9.80; Al -3.50 4.04 -9.93; Al -1.10 0.46 -11.44; Al 1.30 -1.37 -11.44; Al 1.30 1.62 -11.44; Al 3.70 -0.27 11.05; Al -1.10 -3.46 11.19; Al 1.30 1.53 11.64; Al 1.30 -1.65 11.75; Al -1.10 3.54 -11.44; Cu 0.10 -3.71 -11.44; Al 3.70 0.46 -11.44; Al -3.50 -1.37 -11.44; Al -3.50 1.62 -11.44; Cu 0.10 3.79 11.47; Cu -2.30 -3.71 -11.44; Al -3.50 1.54 11.64; Al 3.70 -3.46 11.19; Cu 2.49 -3.71 -11.44; Cu -2.30 3.79 11.48; Cu 2.50 3.79 11.48; Al -3.50 -1.65 11.75; Al 3.70 3.54 -11.44; Cu -4.70 3.79 11.47; Cu 4.90 -3.71 -11.44; Al -1.10 2.18 12.99; Cu 0.13 -0.02 13.27; Al -1.10 -2.21 -13.08; Cu -2.33 -0.02 13.27; Cu 2.47 -0.02 13.27; Al 1.30 4.04 -12.96; Al 3.70 2.18 12.99; Al 1.30 -4.04 13.02; Al 3.70 -2.21 -13.08; Al -3.50 4.04 -12.96; Al -3.50 -4.04 13.02; Cu -4.68 -0.02 13.27"}, "run_times": ["relaxations with the learned potential PET-MAD, which propose the guest's sites, 3 runs (96 to 168 atoms): 76 to 307 s each on 16 vCPUs (AMD EPYC).", "r²SCAN relaxation, 14 runs (96 to 168 atoms): 84 to 1,568 s each on 8 vCPUs (AMD EPYC, Intel Xeon).", "r²SCAN single point, with a search for lower electronic states, in the DFT code, 2 runs (96 atoms): 283 to 375 s each on 8 vCPUs (AMD EPYC).", "PBEsol stresses of the perfect crystal, for its lattice, in the DFT code (6 atoms): 51 s on 16 vCPUs (AMD EPYC).", "PBEsol single point, with a search for lower electronic states, in the DFT code, 2 runs (96 atoms): 139 to 158 s each on 8 vCPUs (AMD EPYC).", "RPBE stresses of the perfect crystal, for its lattice, in the DFT code (6 atoms): 49 s on 16 vCPUs (AMD EPYC).", "RPBE single point, with a search for lower electronic states, in the DFT code, 2 runs (96 atoms): 138 to 153 s each on 8 vCPUs (AMD EPYC).", "r²SCAN single point, with a search for lower electronic states, in the DFT code, 5 runs (168 atoms): 563 to 1,018 s each on 16 vCPUs (AMD EPYC, AMD EPYC 9755, Intel Xeon).", "PBEsol single point, with a search for lower electronic states, in the DFT code, 4 runs (168 atoms): 178 to 584 s each on 16 vCPUs (AMD EPYC, AMD EPYC 9R45).", "RPBE single point, with a search for lower electronic states, in the DFT code, 4 runs (168 atoms): 327 to 449 s each on 16 vCPUs (AMD EPYC, Intel Xeon, Intel Xeon 6975P-C)."]}